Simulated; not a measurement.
{"molecule": "AlMe2(dmp)", "what": "The cross section and rate for the ionisation of (3-dimethylaminopropyl)dimethylaluminium by electrons, with its polarisability, in the gas", "formula": "C7H18AlN", "ligands": {"Me": "methyl", "dmp": "3-dimethylaminopropyl"}, "about": "Each species is calculated as one molecule in vacuum, in its lowest form found. Molecules are chosen to fill series, and some have never been made.", "series": ["The ions of MMe2(dmp), in the gas", "The ions of AlMe2X, in the gas"], "method": {"structure": "The lowest form found of the neutral, a singlet, from starts that the learned potential OrbMol-v2 proposed. It was relaxed in ωB97X-D3(BJ), in PySCF.", "cross_section": "The binary-encounter-Bethe (BEB) model of Kim and Rudd (Phys. Rev. A 50, 3954), a formula with no fitted constant, on the binding and kinetic energies of Hartree–Fock orbitals from PySCF 2.15.1. Those are in def2-TZVP. The level with the largest share (98%) of the orbital that ωB97X-D3(BJ)'s ion lacks is moved to ωB97M-V's vertical ionisation energy, as is any that lies above that, and the others keep Hartree–Fock's energies, which are often too deep. The rates depend strongly on those levels, so they're rougher than the peak. It's the total over all the ions that a collision gives, but leaves out excitation followed by autoionisation. Orbitals of like energies are listed together. Atoms beyond Ne have that basis uncontracted, and SBKJC core potentials, after Huo and Kim (Chem. Phys. Lett. 319, 576). Ionisation from those cores is left out.", "on_G₀W₀'s_levels": "The same sum, on ωB97X-D3(BJ)'s orbitals in that basis, with their binding energies from PySCF's G₀W₀ (density-fitted, by analytic continuation), and with no level moved. Each estimates a band of the photoelectron spectrum, without spin–orbit coupling, though beyond about 20 eV a real band often breaks up into satellites. Levels that DFT puts deeper than 40 eV only keep DFT's energies, and are marked so. A level's make-up is Löwdin's, in the free atoms' orbitals.", "dipole_and_polarisability": "ωB97M-V without its VV10 term, in PySCF, with all electrons in x2c-TZVPPall and diffuse functions. The polarisability is the electronic part alone, from the dipole in small static fields."}, "checks_against_measurements": ["On 13 measured peak cross sections of main-group molecules (etchants, CO2 and halides of Si, Ga, Ge and Sn), BEB on Hartree–Fock's levels is off by a mean of 1.54 Å² (20.6%), and it misses the limits that were set beforehand (20% in values, 50% in their differences, and 85% of those with the right sign). Its mean signed error is -9.8%, and its largest is 3.71 Å². Its differences between related molecules are 38% off, and 10 of the 11 that are clearly not zero have the right sign. On those 13, BEB on G₀W₀'s levels is off by 22.7%, and misses the limits too. On 7 more (alcohols, oxides of nitrogen and C2H2), which are too few to judge, the two are off by 12.5% and 20.6%, or 16.1% and 19.5% with a rough value for SiMe4.", "The rates, and the cross sections away from the peak, aren't checked.", "On 240 measured photoelectron bands up to 20 eV, of 50 small closed-shell molecules with no metal (matched in order), G₀W₀ is off by a mean of 0.24 eV (1.6%) and at most 1.0 eV, which passes the limit of 3% that was set beforehand. On 58 measured first bands of closed shells, many with heavy atoms, G₀W₀ is off by a mean of 0.15 eV (1.3%) and at most 0.5 eV, which passes the limit of 3% that was set beforehand. Radicals' aren't checked.", "On 16 measured polarisabilities (of hydrides, halides, three metallocenes and OsO4), ωB97M-V is off by a mean of 0.31 Å³ (3.6%), which passes the limit of 6% that was set beforehand, as do its trends. It had no case like this one, so this counts as unchecked."], "vertical_ionisation_energy_eV": {"ωB97M-V": 8.49, "PBE0-D3(BJ)": 8.21, "r²SCAN-D4": 8.06, "B2GP-PLYP-D3(BJ)": 8.43, "CCSD(T)": 8.58}, "Hartree–Fock_orbitals_[binding_eV,kinetic_eV,electrons]": [[9.5, 29.5, 2, "moved to the ionisation energy"], [9.8, 27.8, 2], [11.3, 34.9, 2], [12.5, 29.3, 2], [12.7, 32.7, 2], [13.4, 27.8, 4], [13.8, 25.2, 6], [14.2, 32.4, 4], [14.9, 30.6, 2], [15.7, 27.9, 4], [16.5, 26.9, 2], [17.5, 32.6, 2], [18.4, 29.1, 2], [19.0, 27.4, 2], [21.1, 34.2, 2], [23.3, 36.6, 2], [24.0, 31.7, 4], [25.3, 36.7, 2], [26.8, 36.6, 2], [28.5, 36.2, 2], [34.7, 45.9, 2], [305.2, 435.9, 14], [424.9, 601.9, 2]], "BEB_cross_section_Å²": {"10 eV": 0.339, "12 eV": 1.11, "15 eV": 3.25, "20 eV": 8.56, "30 eV": 16.4, "50 eV": 22.9, "70 eV": 24.2, "100 eV": 23.4, "200 eV": 18.4, "500 eV": 10.7, "1000 eV": 6.44}, "its_peak": {"eV": 72, "Å²": 24.2}, "BEB_rate_coefficient_for_Maxwellian_electrons_m³_per_s": {"kT = 2 eV": {"value": 6.5e-16, "with_the_methods'_highest_and_lowest_ionisation_energies": [6.3e-16, 7.7e-16]}, "kT = 3 eV": {"value": 4.9e-15, "with_the_methods'_highest_and_lowest_ionisation_energies": [4.8e-15, 5.4e-15]}, "kT = 5 eV": {"value": 3.1e-14, "with_the_methods'_highest_and_lowest_ionisation_energies": [3.1e-14, 3.3e-14]}, "kT = 10 eV": {"value": 1.6e-13, "with_the_methods'_highest_and_lowest_ionisation_energies": [1.6e-13, 1.7e-13]}}, "on_G₀W₀'s_levels": {"G₀W₀_levels_[binding_eV,kinetic_eV,electrons,make-up]": [[8.8, 30.2, 2, "74% C 2p"], [9.2, 28.5, 2, "76% C 2p"], [10.4, 37.0, 2, "38% C 2p, 36% N 2p"], [11.8, 29.8, 2, "52% C 2p, 44% H 1s"], [11.9, 33.1, 2, "74% C 2p"], [12.6, 27.9, 4, "55% C 2p, 31% H 1s"], [12.9, 26.4, 4, "58% C 2p, 36% H 1s"], [13.1, 24.4, 2, "58% C 2p, 36% H 1s"], [13.3, 32.7, 4, "58% C 2p, 26% H 1s"], [14.0, 31.3, 2, "56% C 2p, 37% H 1s"], [14.7, 28.6, 4, "61% C 2p, 32% H 1s"], [15.4, 27.4, 2, "63% C 2p, 30% H 1s"], [16.3, 33.7, 2, "48% C 2p, 22% H 1s"], [17.2, 28.7, 4, "50% C 2p, 21% H 1s"], [18.9, 34.9, 2, "31% H 1s, 29% C 2p"], [20.7, 37.4, 2, "31% C 2s, 30% H 1s"], [21.0, 32.4, 4, "50% C 2s, 38% H 1s"], [22.3, 37.8, 2, "46% C 2s, 27% H 1s"], [23.8, 37.7, 2, "46% C 2s, 30% H 1s"], [24.8, 37.1, 2, "56% C 2s, 20% H 1s"], [29.6, 46.6, 2, "43% N 2s, 25% C 2s"], [279.3, 435.5, 14, "99% C 1s", "DFT's"], [393.7, 601.4, 2, "100% N 1s", "DFT's"]], "BEB_cross_section_Å²": {"10 eV": 0.375, "12 eV": 1.32, "15 eV": 4.3, "20 eV": 10.4, "30 eV": 19.2, "50 eV": 25.9, "70 eV": 27.1, "100 eV": 26.0, "200 eV": 20.2, "500 eV": 11.6, "1000 eV": 7.01}, "its_peak": {"eV": 70, "Å²": 27.1}, "BEB_rate_coefficient_for_Maxwellian_electrons_m³_per_s": {"kT = 2 eV": 7.9e-16, "kT = 3 eV": 6.1e-15, "kT = 5 eV": 3.8e-14, "kT = 10 eV": 1.9e-13}, "agreement": "Its first level, at 8.78 eV, is 3% above ωB97M-V's vertical ionisation energy. Its peak is 12% above that on Hartree–Fock's levels, and its rate at kT = 3 eV is 23% above theirs."}, "in_ωB97M-V": {"dipole_moment_D": 4.19, "mean_polarisability_Å³": 17.8}, "atoms_in_ωB97X-D3(BJ)_Å": "Al 0.000 0.000 0.000; C 1.446 -0.888 -1.017; H 1.836 -1.799 -0.530; H 2.309 -0.230 -1.225; H 1.063 -1.205 -2.004; C -1.411 -1.196 0.694; H -2.212 -0.681 1.253; H -1.008 -1.989 1.352; H -1.903 -1.720 -0.145; C -0.413 1.864 -0.589; C 0.185 2.805 0.478; C 1.355 2.124 1.193; N 0.955 0.773 1.670; C 2.128 -0.009 2.089; C -0.004 0.866 2.786; H -1.477 2.095 -0.755; H 0.092 2.039 -1.557; H -0.579 3.085 1.221; H 0.555 3.760 0.065; H 1.746 2.716 2.042; H 2.180 1.972 0.479; H 1.810 -1.027 2.359; H 2.839 -0.078 1.257; H 2.623 0.457 2.959; H 0.431 1.438 3.625; H -0.262 -0.145 3.126; H -0.925 1.357 2.451", "run_times": ["ωB97X-D3(BJ) relaxations of a neutral species, with its vibrations, and its single points in four functionals and with spin–orbit coupling, and its ions at that structure, its Hartree–Fock orbitals and its dipole in small fields, in PySCF (27 atoms): 1,704 s on 8 vCPUs (AMD EPYC).", "ωB97X-D3(BJ) single points of a neutral and its cation, with the neutral's Hartree–Fock orbitals and G0W0 levels, in PySCF (27 atoms): 246 s on 8 vCPUs (AMD EPYC)."]}